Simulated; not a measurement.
{"formula": "Cs3Pr2PmS6", "space_group": "C2/m", "property": "point defect", "of": {"defect": "Pr on Cs's site", "site": ["Cs", "2a", 0, 0, 0]}, "method": {"name": "HSE06 supercell at one k-point, with the atoms held where r²SCAN+rVV10 left them after a search in PBEsol, and corrected for its size, with the 4f electrons of Pr held in the core, as many as Pr³⁺ has", "program": "VASP 6.6.1, with our DFT code for the band gap and the permittivities, and pydefect 0.10.1 for the correction", "known_error": "This sort of defect wasn't checked systematically, but donors' levels deeper than 0.1 eV were 0.3 eV from measured ones on average, and anion vacancies' 0.5 eV; any level at which the 4f shell of Pr gains or loses an electron is missing, and so is any charge that needs one."}, "notes": ["Charges from +2 to −2 were calculated, in a supercell of 48 atoms whose images lie 11.9 Å apart. There, at one mean-value k-point, away from Γ, VASP relaxed 24 defect structures with PBEsol, and then, with r²SCAN+rVV10, the best at each charge that the defect held. A relaxation stops, often at its first step in the second functional, once it is predicted to gain under 4 meV more in the first or 8 meV in the second, and that gain is counted. One that runs out of steps may have up to 50 meV left. The size correction (after Kumagai and Oba) uses a static permittivity of 8.7 to 14.4 by axis. Of two sites it is on the one that is lowest at a charge of +2, by 0.00 eV in PBEsol. Its other charges were started only there, and on another site its levels may differ.", "Each charge's spin was chosen at a k-point that splits degenerate levels, and in PBEsol unless another came close there, so a higher one may be the true one. Only the nearest neighbours are listed, so longer bonds may be left out.", "The remaining notes are on the crystal's structure and ground state.", "Pr and Pm are calculated as trivalent, with their 4f electrons held in the core, so those moments and levels are left out. Their PAW files are pslibrary's, regenerated with an added f projector that was set by agreement with VASP.", "The gap in r²SCAN+rVV10 is usually too narrow, but the 4f levels that are left out, above all Pr's and Tb's, can really lie inside a wide gap, and make the real one narrower still."], "caution": "Some of these results are doubtful; see the notes after them.", "values": {"host_band_gap_eV": 3.0, "stable_charges": [2, 1, 0], "transition_levels": [{"charges": "+2/+1", "above_valence_band_eV": 2.63, "below_conduction_band_eV": 0.37}, {"charges": "+1/0", "above_valence_band_eV": null, "below_conduction_band_eV": null}]}, "structure": {"cell": {"a": 7.309, "b": 12.66, "c": 8.42, "beta": 106.81}, "sites": [["Cs", "2a", 0, 0, 0], ["Cs", "4g", 0, 0.3327, 0], ["Pr", "4h", 0, 0.1667, 0.5], ["Pm", "2d", 0, 0.5, 0.5], ["S", "4i", 0.2336, 0, 0.6893], ["S", "8j", 0.2278, 0.3352, 0.6891]], "relaxed_in": "r²SCAN+rVV10", "starting_structure": "a calculated one from the Alexandria database"}, "ground_state": {"method": "r²SCAN+rVV10", "program": "our DFT code", "energy_above_hull_meV_per_atom": 3, "magnetic_order_without_4f_moments": "none"}, "notes_on_the_results": {"notes": ["VASP then ran HSE06 on four of the defect's structures and on the perfect cell, with the atoms held. Those are the states that were stable in r²SCAN or might become so, and the hybrid hasn't tested any other charge. The valence-band top is the perfect cell's highest level, moved by r²SCAN's step from its k-point to the true top, and the gap of 3.0 eV is HSE06's by our DFT code. The 4f electrons of Pr and Pm are held in the core, so any band edge, level or trapping that they would bring is left out.", "A carrier is widely spread in the hybrid. In so small a cell its exchange with itself and the size correction then make its level too deep, so that isn't settled.", "As the Fermi level rises through the gap, the defect's charge goes from +2 to +1, then 0. (+2/+1) lies 2.63 eV above the valence-band top and 0.37 eV below the conduction-band bottom. (+1/0) isn't settled, and came out 2.91 eV above the valence-band top and 0.09 eV below the conduction-band bottom. No negative state was found to be stable in the gap.", "Counting from the valence-band top, the study from r²SCAN+rVV10's energies, in the same gap, has (+2/+1) at 2.45 eV; (+1/0) not settled. That study's energy at a charge of +1 isn't plain r²SCAN's, whose self-interaction tends to spread a carrier. The trapped electron's energy is taken from its orbital, as calculated in the same structure without that carrier.", "At a charge of +2, it has 6 S at 3.03 to 3.10 Å and 2 Cs at 4.38 Å, where Cs had 6 S at 3.49 to 3.51 Å and 6 Cs at 4.22 Å (of which 4 Cs are now 4.46 Å away). At a charge of +1, with one unpaired electron and 67% of the atoms' spin on one Pr, it has 6 S at 3.07 to 3.23 Å and 6 Cs at 4.31 to 4.39 Å, where Cs had 6 S at 3.49 to 3.51 Å and 6 Cs at 4.22 Å. At a charge of 0, with two unpaired electrons and 49% of the atoms' spin on one Pr, it has 6 S at 3.01 to 3.48 Å and 6 Cs at 4.32 to 4.36 Å, where Cs had 6 S at 3.49 to 3.51 Å and 6 Cs at 4.22 Å.", "At a charge of 0 a carrier has a wide orbital, which in so small a cell gains up to 0.09 eV too much by exchange with itself, so it may be bound that much less. With self-interaction taken out, the study in r²SCAN traps an electron 0.55 eV from the conduction-band bottom, at a charge of +1. Methods can differ by half an eV or more on such a carrier, even on one structure.", "HSE06 often makes so wide a gap too narrow, by a few tenths of an eV or, in the widest, by over 2 eV, so levels may lie further from one edge or both than is given, and one just inside the true gap may be missed."]}, "run_times": {"this_property": ["Our DFT code, r²SCAN single point, 2 runs (12 atoms): 15 s (30 k-points) and 28 s (100 k-points) on 4 vCPUs (Intel Xeon).", "Our DFT code, r²SCAN single point with band energies, 2 runs (12 atoms, 30 k-points): 12 s (bands at 77 k-points) and 14 s (bands at 51 k-points) on 16 vCPUs (Intel Xeon).", "Our DFT code, r²SCAN single point with band energies, 2 runs (12 atoms): 18 s (48 k-points, bands at 4 k-points) and 29 s (30 k-points, bands at 36 k-points) on 4 vCPUs (Intel Xeon).", "Our DFT code, HSE06 single point with band energies (12 atoms, 30 k-points, bands at 5 k-points): 2.4 min on 16 vCPUs (AMD EPYC).", "Our DFT code, r²SCAN DFPT Γ-point phonons, permittivity and Born charges with their ground state (12 atoms, 45 k-points, 288-point k-mesh for the field's response in a reduced basis, 336-point k-mesh for the sum of the electric susceptibility): 4.1 min on 16 vCPUs (AMD EPYC).", "pydefect, finite-size charge corrections, 29 runs: 1 to 3 s each on 4 vCPUs (AMD EPYC), summing to 57 s.", "Its runs, timed or not, include those on the perfect crystal, and the semilocal search for the defect's structures."]}}